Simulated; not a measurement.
{"formula": "La2IrPtZn", "space_group": "P4/nmm", "property": "Bader charges", "method": {"name": "r²SCAN, with Bader's analysis of the density", "program": "our DFT code", "known_error": "In our tests on over 100 crystals, our DFT code's and VASP's mean charges of an element differed by 0.01 e in the median, and by about 0.3 e at most, in perchlorates, where our DFT code's match a calculation with all the electrons."}, "notes": ["A Bader charge is not an oxidation state: in a salt it's usually smaller, and in an alloy it also counts how the atoms share the space.", "Our own script averages the atoms' charges, and gives any maximum of the density on a bond between two like atoms of a non-metal or metalloid to those atoms.", "Electrons between the atoms, as in an electride, count as an atom's unless the density has a maximum there.", "The values leave out spin–orbit coupling."], "structure": {"origin_choice": 2, "cell": {"a": 4.181, "c": 13.645}, "sites": [["La", "2c", 0.25, 0.25, 0.1898], ["La", "2c", 0.25, 0.25, 0.6091], ["Ir", "2c", 0.25, 0.25, 0.3885], ["Pt", "2c", 0.25, 0.25, 0.8823], ["Zn", "2a", 0.75, 0.25, 0]], "relaxed_in": "r²SCAN", "starting_structure": "a calculated one from the Alexandria database"}, "values": {"mean_charges_e": {"La": 1.47, "Ir": -1.67, "Pt": -1.56, "Zn": 0.29}, "mean_basin_volumes_Å3": {"La": 22.3, "Ir": 31.6, "Pt": 29.0, "Zn": 14.1}}, "ground_state": {"method": "r²SCAN", "program": "our DFT code", "energy_above_hull_meV_per_atom": 68, "magnetic_order": "none"}, "run_times": {"this_property": ["Our DFT code, r²SCAN single point with Bader charges (10 atoms, 392 k-points): 41 s on 4 vCPUs (AMD EPYC)."]}}